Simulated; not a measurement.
{"series": "Wet etching of Al(OH)₂(H₂O)–PH₂, with 3 further water molecules", "what_changes": "the etchant", "about": "These values are gathered from the members' own records, and the series may have further members that aren't given here. A pair of members is compared in the methods that have both. The methods disagree on it if two put it in opposite orders, each by more than any stated margin, and it's otherwise too close to tell if one is within that margin. Signs are counted likewise. A percentage is null where the mean size is within the margin. Agreement between methods doesn't show that they're right.", "quantities": [{"quantity": "the free-energy barrier at 25 °C, in kJ/mol, as the largest rise from the separate reactants, their complex or an intermediate", "methods_and_checks": ["Each cluster is a free molecule, whose name gives the bond that breaks after a dash, or as atoms 1 and 2 of its SMILES, and one step's rate isn't a film's etch rate. The functionals' values are def2-TZVPD single points by PySCF 2.15.1, in SMD water unless another continuum is named, on B3LYP-D4's structures, which a learned potential proposed, and with B3LYP-D4's vibrations. Any CCSD(T) is Psi4 1.11's DLPNO, with MP2's correction to the basis limit and ωB97M-V's solvation. The separate reactants are the cluster alone, and the etchant with its waters, each at 1 mol/L but for water, which is pure. Every method's barrier is along the path whose top is the lowest found by ωB97M-V, though it may start from a minimum beside that path, and every method's highest free energy is on that same path, which needn't be the lowest by the other methods. These calculations missed their check against measurements. ωB97M-V's barriers are 13 kJ/mol (17%) off on average for molecules in water, and order 49 of 53 clearly different pairs rightly, but its differences are about as far off as the measured ones are large. Against films' etch rates it's 27 kJ/mol (30%) off for Si, Ge and their compounds, and 44 (54%) too low for metals' oxides. It orders only 24 of 35 clear pairs of films rightly, and wrongly makes nitride faster than silica in dilute HF, and Ge slower than Si in H₂O₂.", "A metal starts with at most four neighbours here, fewer than it has in many solids, and so may react far more easily than its film. Its levels include its uptake of water, which is taken to be fast, so they aren't like for like with a nonmetal's. It can take up only the case's own few waters, which it shares with any second metal, so it may still have too few.", {"for": ["OH⁻", "H₃O⁺ (hydrolysis)"], "about": "Water's own path also runs in such a bath, so a barrier above water's doesn't mean that this etchant slows the step."}, {"for": ["HCl", "HBr"], "about": "The etchant's parts start together, and the cost of bringing them together from a dilute bath is left out."}, {"for": ["H₂O₂, as an oxidant"], "about": "In our oxidations by peroxides, ωB97M-V is on average 14 kJ/mol (about 12% of the barrier) above CCSD(T) at 100 highest saddles whose O–O is over 1.7 Å, by up to 49, but on average level with it at 292 shorter ones. So a barrier with a long O–O is probably too high, and its choice between two mechanisms with unlike O–O lengths is unreliable."}, {"for": ["H₂O₂, as an oxidant", "Br₂, as an oxidant"], "about": "The products' complex is the lowest oxidised form that was found, which may lie further steps beyond the last saddle."}], "members": [{"member": "water", "note": "Hydrolysis.", "ωB97M-V": 47.4, "CCSD(T)": 51.4}, {"member": "OH⁻", "note": "Hydrolysis.", "ωB97M-V": 30.7, "PBE0-D3(BJ)": 35.2, "r²SCAN-D4": 31.1, "LC-ωPBE-D3(BJ)": 38.7, "CCSD(T)": 35.7, "ωB97M-V in C-PCM": 36.2}, {"member": "H₃O⁺ (hydrolysis)", "note": "Hydrolysis.", "ωB97M-V": 40.9, "PBE0-D3(BJ)": 31.3, "r²SCAN-D4": 28.2, "LC-ωPBE-D3(BJ)": 30.8, "CCSD(T)": 40.4, "ωB97M-V in C-PCM": 39.1}, {"member": "HF", "note": "Binding first.", "ωB97M-V": 45.7, "PBE0-D3(BJ)": 41.6, "CCSD(T)": 47.9, "ωB97M-V in C-PCM": 41.3}, {"member": "H₃PO₄", "note": "Binding first. Its record lists a doubt.", "ωB97M-V": 32.1, "PBE0-D3(BJ)": 27.9, "r²SCAN-D4": 20.4, "LC-ωPBE-D3(BJ)": 21.9, "ωB97M-V in C-PCM": 34.5}, {"member": "HCl", "note": "Binding first. Its zero leaves out the coming together of Cl⁻ and H₃O⁺ from a dilute bath, whose free energy is +22 kJ/mol by ωB97M-V at 1 mol/L, from three waters round each.", "ωB97M-V": 44.8, "PBE0-D3(BJ)": 36.4, "LC-ωPBE-D3(BJ)": 38.6, "CCSD(T)": 48.0, "ωB97M-V in C-PCM": 43.9}, {"member": "HBr", "note": "Binding first. Its zero leaves out the coming together of Br⁻ and H₃O⁺ from a dilute bath, whose free energy is +25 kJ/mol by ωB97M-V at 1 mol/L, from three waters round each.", "PBE0-D3(BJ)": 35.2, "r²SCAN-D4": 40.4, "LC-ωPBE-D3(BJ)": 37.2, "ωB97M-V in C-PCM": 37.7}, {"member": "H₂O₂, as an oxidant", "note": "Oxidation in several steps. Its record lists a doubt.", "ωB97M-V": 77.5, "PBE0-D3(BJ)": 55.2, "r²SCAN-D4": 35.0, "LC-ωPBE-D3(BJ)": 95.8, "CCSD(T)": 60.3, "ωB97M-V in C-PCM": 74.4}, {"member": "Br₂, as an oxidant", "note": "Oxidation in several steps. Its record lists a doubt.", "ωB97M-V": 4.3, "PBE0-D3(BJ)": 0.0, "r²SCAN-D4": 0.0, "LC-ωPBE-D3(BJ)": 1.7, "ωB97M-V in C-PCM": 0.6}]}, {"quantity": "the path's highest free energy above the separate reactants at 25 °C, in kJ/mol", "methods_and_checks": ["Each cluster is a free molecule, whose name gives the bond that breaks after a dash, or as atoms 1 and 2 of its SMILES, and one step's rate isn't a film's etch rate. The functionals' values are def2-TZVPD single points by PySCF 2.15.1, in SMD water unless another continuum is named, on B3LYP-D4's structures, which a learned potential proposed, and with B3LYP-D4's vibrations. Any CCSD(T) is Psi4 1.11's DLPNO, with MP2's correction to the basis limit and ωB97M-V's solvation. The separate reactants are the cluster alone, and the etchant with its waters, each at 1 mol/L but for water, which is pure. Every method's barrier is along the path whose top is the lowest found by ωB97M-V, though it may start from a minimum beside that path, and every method's highest free energy is on that same path, which needn't be the lowest by the other methods. These calculations missed their check against measurements. ωB97M-V's barriers are 13 kJ/mol (17%) off on average for molecules in water, and order 49 of 53 clearly different pairs rightly, but its differences are about as far off as the measured ones are large. Against films' etch rates it's 27 kJ/mol (30%) off for Si, Ge and their compounds, and 44 (54%) too low for metals' oxides. It orders only 24 of 35 clear pairs of films rightly, and wrongly makes nitride faster than silica in dilute HF, and Ge slower than Si in H₂O₂.", "A metal starts with at most four neighbours here, fewer than it has in many solids, and so may react far more easily than its film. Its levels include its uptake of water, which is taken to be fast, so they aren't like for like with a nonmetal's. It can take up only the case's own few waters, which it shares with any second metal, so it may still have too few.", {"for": ["OH⁻", "H₃O⁺ (hydrolysis)"], "about": "Water's own path also runs in such a bath, so a barrier above water's doesn't mean that this etchant slows the step."}, {"for": ["HCl", "HBr"], "about": "The etchant's parts start together, and the cost of bringing them together from a dilute bath is left out."}, {"for": ["H₂O₂, as an oxidant"], "about": "In our oxidations by peroxides, ωB97M-V is on average 14 kJ/mol (about 12% of the barrier) above CCSD(T) at 100 highest saddles whose O–O is over 1.7 Å, by up to 49, but on average level with it at 292 shorter ones. So a barrier with a long O–O is probably too high, and its choice between two mechanisms with unlike O–O lengths is unreliable."}, {"for": ["H₂O₂, as an oxidant", "Br₂, as an oxidant"], "about": "The products' complex is the lowest oxidised form that was found, which may lie further steps beyond the last saddle."}], "members": [{"member": "water", "ωB97M-V": 33.8, "CCSD(T)": 40.5}, {"member": "OH⁻", "ωB97M-V": -35.4, "PBE0-D3(BJ)": -32.8, "r²SCAN-D4": -39.7, "LC-ωPBE-D3(BJ)": -21.1, "CCSD(T)": -32.1, "ωB97M-V in C-PCM": -52.1}, {"member": "H₃O⁺ (hydrolysis)", "ωB97M-V": 33.3, "PBE0-D3(BJ)": 13.9, "r²SCAN-D4": 10.3, "LC-ωPBE-D3(BJ)": 24.1, "CCSD(T)": 35.9, "ωB97M-V in C-PCM": 24.0}, {"member": "HF", "ωB97M-V": 18.7, "CCSD(T)": 23.3, "ωB97M-V in C-PCM": 8.5}, {"member": "H₃PO₄", "ωB97M-V": 3.7, "PBE0-D3(BJ)": -3.6, "r²SCAN-D4": -9.0, "LC-ωPBE-D3(BJ)": -0.2, "ωB97M-V in C-PCM": 3.2}, {"member": "HCl", "ωB97M-V": 16.3, "PBE0-D3(BJ)": 0.0, "r²SCAN-D4": 0.3, "LC-ωPBE-D3(BJ)": 4.1, "CCSD(T)": 13.0, "ωB97M-V in C-PCM": 1.1}, {"member": "HBr", "ωB97M-V": 20.7, "PBE0-D3(BJ)": 3.9, "r²SCAN-D4": 1.8, "LC-ωPBE-D3(BJ)": 10.4, "ωB97M-V in C-PCM": 8.3}, {"member": "H₂O₂, as an oxidant", "ωB97M-V": 42.3, "PBE0-D3(BJ)": 20.0, "r²SCAN-D4": 14.3, "LC-ωPBE-D3(BJ)": 53.3, "CCSD(T)": 49.3, "ωB97M-V in C-PCM": 30.0}, {"member": "Br₂, as an oxidant", "ωB97M-V": 4.3, "PBE0-D3(BJ)": -3.2, "r²SCAN-D4": -3.5, "LC-ωPBE-D3(BJ)": 1.7, "ωB97M-V in C-PCM": -5.2}]}, {"quantity": "the free energy of the whole reaction with the neutral reagent, between separate molecules with no explicit water at 25 °C, in kJ/mol", "methods_and_checks": ["Each cluster is a free molecule, whose name gives the bond that breaks after a dash, or as atoms 1 and 2 of its SMILES, and one step's rate isn't a film's etch rate. The functionals' values are def2-TZVPD single points by PySCF 2.15.1, in SMD water unless another continuum is named, on B3LYP-D4's structures, which a learned potential proposed, and with B3LYP-D4's vibrations. Any CCSD(T) is Psi4 1.11's DLPNO, with MP2's correction to the basis limit and ωB97M-V's solvation. The separate reactants are the cluster alone, and the etchant with its waters, each at 1 mol/L but for water, which is pure.", "Against eight measured equilibria, ωB97M-V's net reactions are 28 kJ/mol (109%) too favourable for the four in which HF replaces a borate's OH, and 6 (47%) off on average for the rest.", {"for": ["HF"], "about": "Against the NBS tables (Wagman et al., J. Phys. Chem. Ref. Data 11, Suppl. 2, 1982), ωB97M-V in SMD hydrates a lone HF 14 kJ/mol (43%) too weakly, and a water 4 kJ/mol (16%) too strongly, which by itself makes the side with HF too high."}], "members": [{"member": "water", "ωB97M-V": -95.0, "PBE0-D3(BJ)": -80.6, "r²SCAN-D4": -92.2, "LC-ωPBE-D3(BJ)": -86.0, "CCSD(T)": -93.1, "ωB97M-V in C-PCM": -97.5}, {"member": "HF", "ωB97M-V": -151.2, "PBE0-D3(BJ)": -136.2, "r²SCAN-D4": -150.3, "LC-ωPBE-D3(BJ)": -142.6, "CCSD(T)": -150.6, "ωB97M-V in C-PCM": -151.8}, {"member": "H₃PO₄", "ωB97M-V": -132.4, "PBE0-D3(BJ)": -121.5, "r²SCAN-D4": -131.7, "LC-ωPBE-D3(BJ)": -126.5, "CCSD(T)": -132.4, "ωB97M-V in C-PCM": -140.7}, {"member": "HCl", "ωB97M-V": -132.5, "PBE0-D3(BJ)": -122.4, "r²SCAN-D4": -129.9, "LC-ωPBE-D3(BJ)": -125.2, "CCSD(T)": -131.0, "ωB97M-V in C-PCM": -132.0}, {"member": "HBr", "ωB97M-V": -131.5, "PBE0-D3(BJ)": -122.7, "r²SCAN-D4": -128.1, "LC-ωPBE-D3(BJ)": -125.3, "CCSD(T)": -130.0, "ωB97M-V in C-PCM": -131.0}, {"member": "H₂O₂, as an oxidant", "ωB97M-V": -412.3, "PBE0-D3(BJ)": -393.4, "r²SCAN-D4": -402.6, "LC-ωPBE-D3(BJ)": -405.0, "CCSD(T)": -419.1, "ωB97M-V in C-PCM": -414.1}, {"member": "Br₂, as an oxidant", "ωB97M-V": -247.2, "PBE0-D3(BJ)": -237.1, "r²SCAN-D4": -243.1, "LC-ωPBE-D3(BJ)": -243.6, "CCSD(T)": -242.5, "ωB97M-V in C-PCM": -245.5}], "agreement": {"margin": 4.0, "all methods": {"on_each_member's_sign": {"agree": 7, "disagree": 0}, "on_each_pair's_order": {"agree": 18, "disagree": 0, "too_close_to_tell": 3}}, "PBE0-D3(BJ) against ωB97M-V": {"on_each_member's_sign": {"agree": 7, "disagree": 0}, "on_each_pair's_order": {"agree": 18, "disagree": 0, "too_close_to_tell": 3}, "mean_difference": 12.6, "mean_absolute_difference_as_percent_of_the_mean_size": 6.8, "mean_absolute_difference_in_changes_between_members_as_percent_of_their_mean_size": 3.7}, "r²SCAN-D4 against ωB97M-V": {"on_each_member's_sign": {"agree": 7, "disagree": 0}, "on_each_pair's_order": {"agree": 18, "disagree": 0, "too_close_to_tell": 3}, "mean_difference": 3.46, "mean_absolute_difference_as_percent_of_the_mean_size": 1.9, "mean_absolute_difference_in_changes_between_members_as_percent_of_their_mean_size": 2.8}, "LC-ωPBE-D3(BJ) against ωB97M-V": {"on_each_member's_sign": {"agree": 7, "disagree": 0}, "on_each_pair's_order": {"agree": 18, "disagree": 0, "too_close_to_tell": 3}, "mean_difference": 6.84, "mean_absolute_difference_as_percent_of_the_mean_size": 3.7, "mean_absolute_difference_in_changes_between_members_as_percent_of_their_mean_size": 1.9}, "CCSD(T) against ωB97M-V": {"on_each_member's_sign": {"agree": 7, "disagree": 0}, "on_each_pair's_order": {"agree": 18, "disagree": 0, "too_close_to_tell": 3}, "mean_difference": 0.486, "mean_absolute_difference_as_percent_of_the_mean_size": 1.3, "mean_absolute_difference_in_changes_between_members_as_percent_of_their_mean_size": 3.3}, "ωB97M-V in C-PCM against ωB97M-V": {"on_each_member's_sign": {"agree": 7, "disagree": 0}, "on_each_pair's_order": {"agree": 18, "disagree": 0, "too_close_to_tell": 3}, "mean_difference": -1.5, "mean_absolute_difference_as_percent_of_the_mean_size": 1.2, "mean_absolute_difference_in_changes_between_members_as_percent_of_their_mean_size": 3.2}}}]}